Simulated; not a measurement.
{"formula": "BaPdNpTe3", "space_group": "P2_1/m", "property": "orbital make-up of the electronic states", "method": {"name": "r²SCAN+rVV10, with Löwdin's projections of the states", "program": "our DFT code", "known_error": "In our tests on 61 crystals, our DFT code and VASP agreed within 0.05 eV on a centre and 1 point on a share nine times in ten, but another choice of orbitals often changes a share by 10 to 60% of itself, and typically moves a centre by 0.1 eV, or by 0.3 for an early metal's d and 0.7 for a metal's p."}, "notes": ["Our DFT code projects the states on free atoms' orbitals, made orthogonal by Löwdin's method, and our own script averages over energy, so counts and shares are approximate.", "A shell's centre is the mean energy of the middle 80% of its filled states, over all its element's atoms, and its marks are the means around their 10% and 90% points. Its count includes its share of the bonds, so a formally empty shell has one too.", "Energies are from the Fermi level, and states are counted down to −12 eV, or −17 for Ba 5p, Np 6d, Te 5s and Te 5p. A shell may have gaps between its marks, so its centre is a mean and needn't be a level. Weight in a distant band can pull a mark far out, and the centre too.", "In reality the 5f states of Np are much changed by spin–orbit coupling and by correlation, which are left out, so their figures are only a rough guide.", "Densities of states are of both spins, and are converged to about 5%, except beside narrow peaks and in dips. Those at the Fermi level are averaged over about 0.1 eV, so beside a steep edge they take in its tail.", "The rest of the states lies in shells that aren't named, such as most elements' outer s, or in no orbital, as between the atoms. Most metals' empty p shells aren't projected on, so their neighbours' counts and shares take in part of that weight.", "The empty d shell of Ba is projected on for the shares, and not for the counts.", "The d shells of Ba and Np are wide enough to take in part of the neighbours' states, so their weight in the filled states and at the Fermi level can be too high.", "These states are calculated without spin–orbit coupling, which would split Ba 5p and Te 5p.", "The remaining notes are on the crystal's structure and ground state.", "A partly filled 5f shell has several states in r²SCAN, and a calculation can end in one that is up to 0.1 eV per atom above the lowest, with another gap and another ranking of the magnetic orders. In our tests, r²SCAN's volumes for metals with moments on uranium, plutonium or americium ran from 6% too small to 15% too large.", "The ground state's moments on neptunium are the spins alone, without the orbital moments that spin–orbit coupling brings. The real moments on neptunium, and their order, may be quite different, and in many such metals they vanish.", "DFT can miss strong correlation in the 5f bands of neptunium, so the real states at the Fermi level may be quite different.", "r²SCAN+rVV10 can give a metal moments that are too large, or that the real one lacks, and can choose the wrong order."], "caution": "The crystal's structure or ground state is in some doubt; see the notes after the results.", "structure": {"cell": {"a": 9.309, "b": 4.518, "c": 9.888, "beta": 104.18}, "sites": [["Ba", "2e", 0.1831, 0.25, 0.2446], ["Pd", "2e", 0.0859, 0.25, 0.5766], ["Np", "2e", 0.6773, 0.25, 0.1582], ["Te", "2e", 0.1038, 0.25, 0.8718], ["Te", "2e", 0.5562, 0.25, 0.8257], ["Te", "2e", 0.7883, 0.25, 0.4775]], "relaxed_in": "r²SCAN+rVV10", "starting_structure": "a calculated one from the Alexandria database"}, "values": {"filled_shells": {"Ba 5p": {"electrons_per_atom": 6.0, "centre_eV": -13.65, "lower_mark_eV": -13.8, "upper_mark_eV": -13.0}, "Pd 4d": {"electrons_per_atom": 9.4, "centre_eV": -2.6, "lower_mark_eV": -4.3, "upper_mark_eV": -0.9}, "Np 6d": {"electrons_per_atom": 2.1, "centre_eV": null, "lower_mark_eV": null, "upper_mark_eV": -1.1}, "Np 5f": {"electrons_per_atom": 4.2, "centre_eV": -0.82, "lower_mark_eV": -1.7, "upper_mark_eV": -0.3}, "Te 5s": {"electrons_per_atom": 1.7, "centre_eV": -11.0, "lower_mark_eV": -11.8, "upper_mark_eV": -9.4}, "Te 5p": {"electrons_per_atom": 4.7, "centre_eV": -2.66, "lower_mark_eV": -4.3, "upper_mark_eV": -0.9}}, "states_at_the_fermi_level_per_eV_per_atom": 0.33, "mean_states_per_eV_per_atom_in_ranges_from_the_fermi_level": {"−1.5 to 0 eV": 0.96, "−0.3 to 0 eV": 0.59, "0 to 0.3 eV": 0.34, "0 to 1.5 eV": 0.44}, "shares_at_the_fermi_level_percent": {"Te 5p": 39, "Pd 4d": 25, "Np 5f": 23, "Np 6d": 5, "Ba 5d": 4, "Te 5s": 1, "the rest": 3}, "states_at_the_fermi_level_per_eV_per_atom_of_its_element": {"Ba 5d": 0.07, "Pd 4d": 0.5, "Np 6d": 0.094, "Np 5f": 0.44, "Te 5s": 0.005, "Te 5p": 0.26}}, "ground_state": {"method": "r²SCAN+rVV10", "program": "our DFT code", "energy_above_hull_meV_per_atom": null, "magnetic_order": "ferromagnetic", "kind_of_order_is_decided_in_this_method": false}, "notes_on_the_results": {"notes": ["Part of Np 6d lies far down, among the s bands, which pull its lower mark down to −10.5 eV, and can pull its centre too, which comes out at −3.42 eV, so neither is given as a value.", "Within 1.5 eV of the Fermi level the density of states, per eV and atom and averaged over about 0.1 eV, is highest (1.97) at −0.80 eV. It stays above half of that from −0.97 to −0.53 eV. Within 1.5 eV of the Fermi level it is lowest (0.046) at +0.85 eV.", "The remaining notes are on the crystal's structure and ground state.", "The magnetic order is undecided, since the states that were compared may fill their orbitals differently.", "Spin–orbit coupling's changes are from two runs, with it and without it. The run without it is a repeat with damped mixing, since a first one ended in another state. The run without it has the ground state's energy to within 3 meV per atom, and no repeat with it ended clearly lower, though a few starts can't rule out a lower state."]}, "run_times": {"this_property": ["Our DFT code, r²SCAN+rVV10 single point with density of states, 2 runs (12 atoms, 128 k-points, 840-point k-mesh for the density of states, spin-polarised): 4.9 to 5.8 min each on 16 vCPUs (Intel Xeon).", "Our DFT code, r²SCAN+rVV10 single point with density of states, 2 runs (12 atoms, 432 k-points, 840-point k-mesh for the density of states, spin-polarised): 26 to 31 min each on 32 vCPUs (Intel Xeon).", "Our DFT code, r²SCAN+rVV10 single point with density of states, with its SCF unconverged, 2 runs (12 atoms, 432 k-points, 840-point k-mesh for the density of states, spin-polarised): 14 to 17 min each on 16 vCPUs (Intel Xeon).", "Together these used 42 vCPU-hours.", "Of these, the runs added for the analysis of the shells (methods run: r²SCAN+rVV10) used 20 vCPU-hours.", "Of these, the runs added for the analysis of the Fermi level (methods run: r²SCAN+rVV10) used 22 vCPU-hours.", "A calculation may also rest on runs that weren't added for it."]}}